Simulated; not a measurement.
{"formula": "LaVO4", "space_group": "P2_1/c", "property": "the optical frequencies, with the atoms that move in each", "method": {"name": "lattice dynamics at Γ, starting from the crystal as relaxed in PBE", "program": "our DFT code", "run_in": "PBE", "as_run": ["Our DFT code calculated the vibrations at Γ by perturbation theory in PBE, for the relaxed crystal."], "in_general": "The harmonic frequencies at the zone centre of the primitive cell are calculated in the ground state's own method and magnetic order, for a metal or an insulator. They leave out the longitudinal shift, anharmonicity and the rest of the zone, so they can't show that a crystal is stable. Against 15 or more crystals' measurements, r²SCAN's and HSE06's highest frequency was typically 2 or 3% off, more if soft. Our DFT code gives the force constants, or VASP the forces on displaced atoms, from which our own scripts take them. The scripts impose the crystal's symmetry and the acoustic sum rule, and find the modes."}, "notes": ["Our DFT code calculated the vibrations at Γ by perturbation theory in PBE, for the relaxed crystal."], "values": {"lowest_optical_vibration_at_Γ_in_cm⁻¹": 66, "highest_vibration_at_Γ_without_the_longitudinal_shift_in_cm⁻¹": 865}, "structure": {"cell": {"a": 6.76, "b": 7.342, "c": 8.457, "beta": 125.51}, "sites": [["La", "4e", 0.1799, 0.1545, 0.2793], ["V", "4e", 0.3126, 0.6632, 0.1991], ["O", "4e", 0.1136, 0.6561, 0.6143], ["O", "4e", 0.177, 0.0025, 0.7525], ["O", "4e", 0.346, 0.6019, 0.0212], ["O", "4e", 0.3926, 0.2176, 0.1174]], "relaxed_in": "PBE", "starting_structure": "a measured one from the Crystallography Open Database"}, "notes_on_the_results": {"notes": ["Optical vibrations at Γ in cm⁻¹, each with the element that has the largest share of its kinetic energy: 66 (73% La), 67 (79% La), 76 (80% La), 82 (61% La), 86 (79% La), 95 (80% La), 97 (47% La), 99 (90% La), 108 (68% La), 118 (71% O), 121 (66% La), 127 (51% O), 130 (46% O), 140 (83% O), 140 (47% O), 144 (47% O), 145 (57% O), 148 (87% O), 155 (45% La), 157 (40% O), 161 (62% O), 175 (53% O), 180 (82% O), 182 (80% O), 184 (56% O), 205 (87% O), 208 (77% O), 212 (66% O), 215 (90% O), 224 (83% O), 234 (79% O), 238 (97% O), 243 (95% O), 281 (87% O), 285 (93% O), 296 (84% O), 300 (94% O), 317 (94% O), 318 (86% O), 333 (95% O), 336 (87% O), 350 (95% O), 350 (95% O), 367 (95% O), 374 (86% O), 379 (89% O), 385 (89% O), 406 (79% O), 411 (93% O), 415 (72% O), 419 (93% O), 420 (77% O), 461 (80% O), 749 (64% O), 750 (66% O), 758 (64% O), 766 (66% O), 772 (64% O), 773 (68% O), 789 (70% O), 803 (71% O), 810 (69% O), 816 (77% O), 818 (69% O), 835 (98% O), 836 (85% O), 849 (98% O), 851 (85% O), 865 (79% O). In a polar crystal these are the transverse frequencies.", "Each element's frequency in cm⁻¹, if one of its atoms moved in every primitive cell, all in step, with the other atoms held, as a root mean square over sites and directions: La 118, V 499 and O 471. The root mean square of all the frequencies at Γ, with the three acoustic ones as zero, is 438 cm⁻¹."]}, "run_times": {"this_calculation": ["Our DFT code, PBE DFPT Γ-point phonons with their ground state (24 atoms, 30 k-points): 2.3 min on 16 vCPUs (AMD EPYC)."]}}